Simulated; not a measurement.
{"formula": "CrGeSe3", "space_group": "R-3", "property": "infrared spectrum", "method": {"name": "r²SCAN+rVV10, from the harmonic vibrations at Γ and the Born charges, with those charges from Berry phases, and with the electronic permittivity in HSE06", "program": "dft", "known_error": "In our tests of r²SCAN on 200 measured infrared and Raman lines of 41 crystals, half of the frequencies were within 1.6% and nine in ten within 7%, soft ones worst, but no intensity was compared with a measurement; none of those tests was on a magnet."}, "notes": ["In our tests HSE06's electronic permittivity was 5% below the measured one in MnO, and 7 to 25% below PBEsol+U's in four oxides.", "By symmetry, the optical modes are 5Ag + 5Eg, seen in Raman spectra alone; and 4Au + 4Eu, seen in infrared spectra alone.", "Only a few kinds of bond are examined in naming a mode's motion, so it may also stretch others.", "The lines are at their harmonic, transverse frequencies. Stability away from Γ wasn't calculated. Intensities are areas, averaged over directions and for a mole of the formula as it's written. A relative one has the largest as 100, and is null where symmetry forbids the line. Brackets give the direction of the field that is absorbed. Only the main shares of the kinetic energy are given.", "The remaining notes are on the crystal's structure and ground state.", "Without a U, the gap in r²SCAN+rVV10 of a compound with moments on an open d shell can be several times too narrow.", "r²SCAN+rVV10 can choose the wrong magnetic order, or give one to a crystal that really has none."], "caution": "Some of these results are doubtful; see the notes after them.", "structure": {"cell": {"a": 6.327, "c": 19.471}, "sites": [["Cr", "6c", 0, 0, 0.1661], ["Ge", "6c", 0, 0, 0.4401], ["Se", "18f", 0.0022, 0.3693, 0.4169]], "relaxed_in": "r²SCAN+rVV10", "starting_structure": "a guess, made by putting other elements into another crystal's structure, and relaxing or resizing it with learned potentials"}, "values": {"infrared_active_lines": 8, "strongest_line_cm-1": 289, "its_intensity_km_per_mol": 243, "total_intensity_km_per_mol": 565, "highest_polar_longitudinal_frequency_cm-1": 300, "lines": [{"frequency_cm-1": 91, "symmetry": "Au (∥ c)", "relative_intensity": 2, "raman_active": false, "kinetic_energy": "Ge 64%, Se 26%"}, {"frequency_cm-1": 105, "symmetry": "Eg", "relative_intensity": null, "raman_active": true, "kinetic_energy": "Se 63%, Ge 36%"}, {"frequency_cm-1": 108, "symmetry": "Ag", "relative_intensity": null, "raman_active": true, "kinetic_energy": "Se 78%, Cr 22%"}, {"frequency_cm-1": 117, "symmetry": "Eu (⊥ c)", "relative_intensity": 29, "raman_active": false, "kinetic_energy": "Se 81%, Ge 15%"}, {"frequency_cm-1": 128, "symmetry": "Eg", "relative_intensity": null, "raman_active": true, "kinetic_energy": "Se 92%"}, {"frequency_cm-1": 146, "symmetry": "Eu (⊥ c)", "relative_intensity": 0, "raman_active": false, "kinetic_energy": "Se 89%"}, {"frequency_cm-1": 155, "symmetry": "Eg", "relative_intensity": null, "raman_active": true, "kinetic_energy": "Se 90%"}, {"frequency_cm-1": 157, "symmetry": "Au (∥ c)", "relative_intensity": 0, "raman_active": false, "kinetic_energy": "Se 100%"}, {"frequency_cm-1": 157, "symmetry": "Ag", "relative_intensity": null, "raman_active": true, "kinetic_energy": "Se 100%"}, {"frequency_cm-1": 194, "symmetry": "Au (∥ c)", "relative_intensity": 0, "raman_active": false, "kinetic_energy": "Se 84%", "motion": "stretches Ge–Se"}, {"frequency_cm-1": 196, "symmetry": "Ag", "relative_intensity": null, "raman_active": true, "kinetic_energy": "Se 94%"}, {"frequency_cm-1": 231, "symmetry": "Ag", "relative_intensity": null, "raman_active": true, "kinetic_energy": "Cr 78%, Se 22%"}, {"frequency_cm-1": 240, "symmetry": "Eu (⊥ c)", "relative_intensity": 94, "raman_active": false, "kinetic_energy": "Cr 79%, Se 21%"}, {"frequency_cm-1": 244, "symmetry": "Eg", "relative_intensity": null, "raman_active": true, "kinetic_energy": "Cr 86%"}, {"frequency_cm-1": 277, "symmetry": "Au (∥ c)", "relative_intensity": 8, "raman_active": false, "kinetic_energy": "Cr 73%, Se 24%"}, {"frequency_cm-1": 277, "symmetry": "Eg", "relative_intensity": null, "raman_active": true, "kinetic_energy": "Ge 53%, Se 42%", "motion": "stretches Ge–Se"}, {"frequency_cm-1": 289, "symmetry": "Eu (⊥ c)", "relative_intensity": 100, "raman_active": false, "kinetic_energy": "Ge 57%, Se 43%", "motion": "stretches Ge–Se"}, {"frequency_cm-1": 332, "symmetry": "Ag", "relative_intensity": null, "raman_active": true, "kinetic_energy": "Ge 94%", "motion": "stretches Ge–Ge"}]}, "ground_state": {"method": "r²SCAN+rVV10", "program": "dft", "energy_above_hull_meV_per_atom": 0, "magnetic_order": "ferromagnetic"}, "notes_on_the_results": {"notes": ["The second strongest line, at 240 cm⁻¹, is 94% as strong as the strongest, so a small error could make them change places.", "The Born charges, as means over directions and each element's atoms, are 1.60 for Cr, 1.97 for Ge and −1.19 for Se. A line's dipole needn't follow from the mean Born charges, since their principal values run from 0.75 to 2.03 for Cr, from 0.62 to 2.65 for Ge and from −1.68 to −0.31 for Se."]}, "run_times": {"this_property": ["r²SCAN+rVV10 finite-difference Γ-point phonons with their ground state (10 atoms, 100 k-points, spin-polarised): 1.8 min on 16 vCPUs (AMD EPYC).", "r²SCAN+rVV10 single point with Berry-phase polarisation, 11 runs (10 atoms, 6×6×6 k-mesh, spin-polarised): 13 to 72 s each on 16 vCPUs (AMD EPYC), summing to 8.1 min.", "HSE06 single point (10 atoms, 50 k-points, spin-polarised): 37 s on 16 vCPUs (AMD EPYC).", "HSE06 DFPT permittivity and Born charges with their ground state (10 atoms, 50 k-points, further k-points of its own for the field's response, spin-polarised): 5.3 min on 32 vCPUs (AMD EPYC).", "Together these used 5.6 vCPU-hours."]}}